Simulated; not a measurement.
{"formula": "SrLa2H8", "space_group": "Immm", "property": "effective masses", "method": {"name": "r²SCAN without spin–orbit coupling or phonons, as the bare bands' conductivity masses, averaged over each edge's carriers at 300 K", "program": "The DFT code and BoltzTraP2 26.3.1", "known_error": "In our tests against HSE06 with spin–orbit coupling, r²SCAN's mean masses were 8% off for the electrons of 12 semiconductors and 13% off for the holes of nine, which were mostly too light."}, "notes": ["A carrier's mass is the harmonic mean over directions.", "The distance to the next band is the least at one k-point, among the states within 0.1 eV of the edge.", "Coordinates of k are in the reciprocal axes of the conventional cell.", "The remaining notes are on the crystal's structure and ground state.", "The gap in r²SCAN is typically 20 to 30% too narrow, by our tests."], "structure": {"cell": {"a": 4.021, "b": 5.56, "c": 12.056}, "sites": [["Sr", "2a", 0, 0, 0], ["La", "4i", 0, 0, 0.3219], ["H", "4h", 0, 0.2157, 0.5], ["H", "4j", 0.5, 0, 0.1823], ["H", "8l", 0, 0.273, 0.1568]], "relaxed_in": "r²SCAN", "starting_structure": "a calculated one from the Alexandria database"}, "values": {"electron_mass_mₑ": 1.1, "electron_masses_by_direction_mₑ": {"along a": 0.82, "along c": 1.1, "along b": 1.8}, "electron_density_of_states_mass_mₑ": 1.8, "effective_density_of_conduction_states_at_300_K_per_cm3": 6.1e+19, "conduction_bottom_at": "near k = (0.4, 0, 1)", "distance_to_the_next_conduction_band_eV": 1.24, "hole_mass_mₑ": 0.48, "hole_masses_by_direction_mₑ": {"along a": 0.27, "along b": 0.63, "along c": 0.97}, "hole_density_of_states_mass_mₑ": 0.84, "effective_density_of_valence_states_at_300_K_per_cm3": 1.9e+19, "valence_top_at": "near k = (0, 0.25, 1)", "distance_to_the_next_valence_band_eV": 1.07}, "ground_state": {"method": "r²SCAN", "program": "dft", "energy_above_hull_meV_per_atom": 0, "magnetic_order": "none"}, "run_times": {"this_property": ["r²SCAN single point with band energies, 3 runs (11 atoms, 64 k-points): from 4 s (bands at 2 k-points) to 7 s (bands at 77 k-points) on 4 vCPUs, summing to 17 s.", "r²SCAN single point with band energies, 4 runs (11 atoms, 64 k-points): from 6 s to 8 s (both of those: bands at 320 k-points) on 16 vCPUs, summing to 28 s.", "BoltzTraP2, band interpolation and Boltzmann transport (11 atoms, 2 bands, 656 irreducible k-points): 35 s on 4 vCPUs (AMD EPYC).", "Together these used 11 vCPU-minutes."]}}